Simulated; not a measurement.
{"formula": "Nd2CuO4", "space_group": "I4/mmm", "property": "the electronic and static permittivities, Born charges and optical vibrations at Γ", "method": {"name": "the dielectric response, starting from the crystal as relaxed in r²SCAN+D4", "program": "our DFT code", "run_in": "r²SCAN+D4, with HSE06's ε∞", "as_run": ["Our DFT code calculated the vibrations at Γ and the Born charges in r²SCAN+D4, from the forces and the Berry phases with atoms moved, for the relaxed crystal, in its magnetic order and averaged over that order's domains. Perturbation theory here doesn't take that functional with spin, so the electronic permittivity is HSE06's, on the same structure. In our tests HSE06's electronic permittivity was 5% below the measured one in MnO, and 7 to 25% below PBEsol+U's in four oxides."], "by_quantity": ["birefringence: HSE06, on the structure from r²SCAN+D4, of the electrons alone, at long wavelengths; in size", "electronic permittivity: HSE06, on the structure from r²SCAN+D4", "refractive index: HSE06, on the structure from r²SCAN+D4, of the electrons alone, at long wavelengths"], "in_general": "Perturbation theory gives the electronic permittivity and, except in most magnets, the Born charges. Where it can't take the ground state's functional, another stands in. Harmonic vibrations give the ions' part. Against measurements, r²SCAN's electronic permittivity was typically 5% off (HSE06's 2%), at worst 31% high or 66% low, and the top frequency 3%. Across 120 crystals, r²SCAN's static permittivity was typically 4% off below 20, and 21% above. Our DFT code gives the electrons' response and force constants. A repeat uses VASP. Our own scripts take slopes where runs give only forces or Berry phases, impose symmetry and sum rules, find the modes, and apply Gonze and Lee's formulas.", "caveats": ["Our PAW files hold the 4f electrons of Nd in the core, as those of a trivalent ion, so its 4f moments and levels are left out unless a method treats that shell by name."]}, "notes": ["Our DFT code calculated the vibrations at Γ and the Born charges in r²SCAN+D4, from the forces and the Berry phases with atoms moved, for the relaxed crystal, in its magnetic order and averaged over that order's domains. Perturbation theory here doesn't take that functional with spin, so the electronic permittivity is HSE06's, on the same structure. In our tests HSE06's electronic permittivity was 5% below the measured one in MnO, and 7 to 25% below PBEsol+U's in four oxides."], "structure": {"cell": {"a": 3.941, "c": 12.23}, "sites": [["Nd", "4e", 0, 0, 0.3512], ["Cu", "2a", 0, 0, 0], ["O", "4c", 0, 0.5, 0], ["O", "4d", 0, 0.5, 0.25]], "relaxed_in": "r²SCAN+D4", "starting_structure": "a measured one from the Crystallography Open Database"}, "values": {"electronic_permittivity": "4.72 (in HSE06, on the structure from r²SCAN+D4)", "static_permittivity": 16.0, "refractive_index": "2.173 (in HSE06, on the structure from r²SCAN+D4)", "birefringence": "0.266 (in HSE06, on the structure from r²SCAN+D4)", "lowest_optical_vibration_at_Γ_in_cm⁻¹": "125 (in r²SCAN+D4)", "highest_vibration_at_Γ_without_the_longitudinal_shift_in_cm⁻¹": "518 (in r²SCAN+D4)", "highest_vibration_at_Γ_with_the_longitudinal_shift_in_cm⁻¹": 627}, "notes_on_the_results": {"notes": ["Electronic permittivity ε∞, with the ions held: 5.10 in the plane of a and b and 3.97 along c, with a mean of 4.72. Well below the gap and above the vibrations, the mean gives a refractive index of 2.173, and the birefringence is 0.266, with the lower index for a field along c.", "Born charges in e, as means over directions: Nd +4.01, Cu +2.03 (principal values +0.53, +2.77 and +2.77), O1 −2.39 (principal values −3.22, −2.07 and −1.87), O2 −2.63 (principal values −2.80, −2.80 and −2.29).", "Static permittivity, with the ions free and the cell held: 17.6 in the plane of a and b and 12.7 along c, with a mean of 16.0. Of the 11.2 that the ions add to the mean, 4.20 comes from the vibration at 295 cm⁻¹ (kinetic energy 81% O and 17% Cu), 2.30 from that at 277 cm⁻¹ (84% O) and 2.09 from that at 125 cm⁻¹ (53% Cu, 25% O and 22% Nd). The polar vibrations' mean frequency, weighted by what each adds and taken over inverse squares, is 212 cm⁻¹.", "Optical vibrations at Γ, without the longitudinal shift, in cm⁻¹: 125 (×2), 125* (×2), 137*, 232, 277*, 278, 295* (×2), 351, 369* (×2), 494* (×2), 515*, 518 (×2). Those marked * are infrared-active. The lowest one's kinetic energy is 99% Nd, and the highest one's 99% O. With the field that a long polar wave brings, the highest frequency in any direction is 627 cm⁻¹, and that vibration's kinetic energy is 85% O.", "For comparison, the crystal was relaxed again and calculated wholly in PBEsol, with a U of 7 eV on Cu, without dispersion forces. Its volume there is 0.7% smaller. That gives a mean electronic permittivity of 6.92 and a static one of 19.1, with the lowest vibration at 122 cm⁻¹."]}, "run_times": {"this_calculation": ["Our DFT code, r²SCAN+D4 finite-difference Γ-point phonons with their ground state (14 atoms, 128 k-points, spin-polarised): 11 min on 16 vCPUs (Intel Xeon).", "Our DFT code, r²SCAN+D4 single point with Berry-phase polarisation, 10 runs (14 atoms, 7×7×7 k-mesh, spin-polarised): 37 s to 3.6 min each on 16 vCPUs, summing to 18 min.", "Our DFT code, HSE06 single point (14 atoms, 48 k-points, spin-polarised): 2.4 min on 16 vCPUs (Intel Xeon).", "Our DFT code, HSE06 DFPT permittivity and Born charges with their ground state (14 atoms, 48 k-points, spin-polarised): 13 min on 32 vCPUs (AMD EPYC).", "Our DFT code, PBEsol+U single point, 6 runs (14 atoms, spin-polarised): from 11 s (48 k-points) to 47 s (256 k-points) on 4 vCPUs (AMD EPYC), summing to 2.2 min.", "Our DFT code, PBEsol+U search for the lowest filling of the orbitals, 2 runs (14 atoms, 3×3×3 k-mesh, spin-polarised, light settings): 9 to 15 s each on 4 vCPUs (AMD EPYC).", "Our DFT code, PBEsol+U relaxation (14 atoms, 120 k-points, spin-polarised, 6 steps): 50 s on 16 vCPUs (AMD EPYC).", "Our DFT code, PBEsol+U single point with band energies, 3 runs (14 atoms, 200 k-points, spin-polarised): from 7 s (bands at 44 k-points) to 19 s (bands at 128 k-points) on 16 vCPUs, summing to 36 s.", "Our DFT code, PBEsol+U DFPT Γ-point phonons, permittivity and Born charges with their ground state (14 atoms, 200 k-points, 800-point k-mesh for the field's response in a reduced basis, spin-polarised): 12 min on 16 vCPUs (AMD EPYC).", "Together these used 19 vCPU-hours."]}}